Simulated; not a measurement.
{"formula": "Zr2Mn3Si", "space_group": "P6_3/mmc", "property": "magnetic moments under pressure", "method": {"name": "r²SCAN, from cells of slightly less and more volume with the shape and atoms relaxed, at 0 K", "program": "dft", "known_error": "In our tests of r²SCAN on three strongly magnetic metals, the net moment's fall with pressure was within 12% of the measured one in two of them, but three times too small in YFe₂, and in 29 crystals whose d ln m/d ln V was 1 or more, another meta-GGA found no magnetic order in half, and typically differed by a factor of two in the rest."}, "notes": ["r²SCAN can give V, Cr or Mn moments that are too large, or that the real metal lacks, and may then make it far too soft. In one test, on ten metals in which a third or more of the atoms were of those elements and had at least 1 μB, three bulk moduli were 24 to 43% below the measured ones, and the rest within 18%.", "The remaining notes are on the crystal's structure and ground state.", "r²SCAN can give a metal moments that are too large, or that the real one lacks, and can choose the wrong order.", "r²SCAN's large moments on Mn made several metals' volumes over 5% too large in our tests."], "caution": "The crystal's structure or ground state is in some doubt; see the notes after the results.", "values": {"log_moment_slope_with_log_volume": 1.52, "hydrostatic_bulk_modulus_GPa": 86.8}, "structure": {"cell": {"a": 5.235, "c": 8.217}, "sites": [["Zr", "4f", "1/3", "2/3", 0.055], ["Mn", "6h", 0.8309, 0.6618, 0.25], ["Si", "2a", 0, 0, 0]], "relaxed_in": "r²SCAN", "starting_structure": "a calculated one from the Open Quantum Materials Database"}, "ground_state": {"method": "r²SCAN", "program": "dft", "energy_above_hull_meV_per_atom": 68, "magnetic_order": "antiferromagnetic", "kind_of_order_is_decided_in_this_method": false}, "notes_on_the_results": {"notes": ["With 2% less and more volume (steps of 0.02 in ln V), and the shape and atoms relaxed, in the same magnetic order, the pressure changes by +1.72 and −1.75 GPa, which is a bulk modulus of 86.8 GPa. Each 1% of volume changes a by 0.36% and c by 0.29%.", "The integral of the spin density's size, which is 1.98 μB per atom, changes by −3.26% when squeezed and by +2.83% when stretched, so d ln m/d ln V is 1.52.", "The remaining notes are on the crystal's structure and ground state.", "The magnetic order is undecided, since the lowest states are too close to rank with confidence.", "In its magnetic order, a distortion strains the crystal by up to 0.5% and shifts atoms by up to 0.04 Å, which is averaged out in the structure that is given."]}, "run_times": {"this_property": ["r²SCAN relaxation in a fixed cell, 6 runs (24 atoms, 224 k-points, spin-polarised): from 60 s (2 steps) to 1.9 min (5 steps) on 16 vCPUs (AMD EPYC), summing to 8.6 min."]}}